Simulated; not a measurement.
{"series": "H in the O vacancy → the vacancy + H on a nearby anion, in a cell of charge +1, at the vacancy that O71 leaves in a stack of amorphous HfO₂ on amorphous SiO₂, and in stacks of the same bonding, by the share of Zr among Hf and Zr", "what_changes": "the share of Zr among Hf and Zr", "about": "These values are gathered from the members' own records, and the series may have further members that aren't given here. A pair of members is compared in the methods that have both. The methods disagree on it if two put it in opposite orders, each by more than any stated margin, and it's otherwise too close to tell if one is within that margin. Signs are counted likewise. A percentage is null where the mean size is within the margin. Agreement between methods doesn't show that they're right.", "quantities": [{"quantity": "the barrier from the start, in eV", "methods_and_checks": ["Plane-wave PAW DFT, with waves that fade out about a cutoff of 510 eV and end at 561, the one k-point (¼, ¼, ¼) and 0.01 eV of Gaussian smearing. A learned potential proposed each route, and r²SCAN and HSE06 each relaxed its ends and its elastic band, unless a member's note says otherwise. The other hybrids are single points on HSE06's path, and the other functionals on r²SCAN's. Each member has its own lowest route, so the partner atoms can differ, as well as what the series changes. A route has a start and an end. Each is this route's own local minimum, with the reactants or the products side by side, and their lowest form can lie well under it. Against 10 measured activation energies of H₂'s reaction with dangling bonds and of the H's loss, with zero-point terms, HSE06 was 0.35 eV off on average (16% of their size). That missed our marks, but beat predicting no change between like cases. The others' mean misses were: HISS 0.36 eV (17%), r²SCAN 0.39 eV (18%). At the Si and Ge of a channel, its barriers counted from H₂ in the gas were on average 0.33 eV too low (21%), and its energies to free an H atom 0.48 eV too high (18%). Some of the measured barriers count from H₂ dissolved in the oxide, which could move that first error by 0.1 eV (6%) either way. Those are all in Si, SiGe, SiC or SiO₂, and no other material's, passivant's or step's energy was checked."], "members": [{"member": "0%: a vacancy of O, with amorphous HfO₂", "note": "In r²SCAN another route's end, with the products placed otherwise, lies 1.03 eV under this one's, so the barrier from there is that much higher.", "HSE06": 2.07, "HISS": 2.32, "r²SCAN": 2.17}, {"member": "50%: a vacancy of O, with amorphous Hf₀.₅Zr₀.₅O₂", "note": "In HSE06 the program warned that an end may lie above its minimum, which would make the barrier from it too low. In r²SCAN the end lies under 0.03 eV below the top, and so is hardly a minimum. In r²SCAN another route's end, with the products placed otherwise, lies 0.98 eV under this one's, so the barrier from there is that much higher.", "HSE06": 2.08, "HISS": 2.32, "r²SCAN": 2.17}, {"member": "100%: a vacancy of O, with amorphous ZrO₂", "note": "In HSE06 and r²SCAN an atom over 5 Å away moves by over 0.4 Å between the ends, so the energies may include a change in the stack itself. The two paths differ in whether Zr10–O220 changes, so some of the functionals' spread may come from that.", "HSE06": 2.01, "HISS": 2.26, "r²SCAN": 2.09}], "agreement": {"margin": 0.05, "all methods": {"on_each_member's_sign": {"agree": 3, "disagree": 0}, "on_each_pair's_order": {"agree": 2, "disagree": 0, "too_close_to_tell": 1}}, "HISS against HSE06": {"on_each_member's_sign": {"agree": 3, "disagree": 0}, "on_each_pair's_order": {"agree": 2, "disagree": 0, "too_close_to_tell": 1}, "mean_difference": 0.247, "mean_absolute_difference_as_percent_of_the_mean_size": 12.0, "mean_absolute_difference_in_changes_between_members_as_percent_of_their_mean_size": null}, "r²SCAN against HSE06": {"on_each_member's_sign": {"agree": 3, "disagree": 0}, "on_each_pair's_order": {"agree": 2, "disagree": 0, "too_close_to_tell": 1}, "mean_difference": 0.09, "mean_absolute_difference_as_percent_of_the_mean_size": 4.4, "mean_absolute_difference_in_changes_between_members_as_percent_of_their_mean_size": null}}}, {"quantity": "the reverse barrier, in eV", "methods_and_checks": ["Plane-wave PAW DFT, with waves that fade out about a cutoff of 510 eV and end at 561, the one k-point (¼, ¼, ¼) and 0.01 eV of Gaussian smearing. A learned potential proposed each route, and r²SCAN and HSE06 each relaxed its ends and its elastic band, unless a member's note says otherwise. The other hybrids are single points on HSE06's path, and the other functionals on r²SCAN's. Each member has its own lowest route, so the partner atoms can differ, as well as what the series changes. A route has a start and an end. Each is this route's own local minimum, with the reactants or the products side by side, and their lowest form can lie well under it. Against 10 measured activation energies of H₂'s reaction with dangling bonds and of the H's loss, with zero-point terms, HSE06 was 0.35 eV off on average (16% of their size). That missed our marks, but beat predicting no change between like cases. The others' mean misses were: HISS 0.36 eV (17%), r²SCAN 0.39 eV (18%). At the Si and Ge of a channel, its barriers counted from H₂ in the gas were on average 0.33 eV too low (21%), and its energies to free an H atom 0.48 eV too high (18%). Some of the measured barriers count from H₂ dissolved in the oxide, which could move that first error by 0.1 eV (6%) either way. Those are all in Si, SiGe, SiC or SiO₂, and no other material's, passivant's or step's energy was checked."], "members": [{"member": "0%: a vacancy of O, with amorphous HfO₂", "note": "In r²SCAN another route's end, with the products placed otherwise, lies 1.03 eV under this one's, so the barrier from there is that much higher.", "HSE06": 0.08, "HISS": 0.15, "r²SCAN": 0.04}, {"member": "50%: a vacancy of O, with amorphous Hf₀.₅Zr₀.₅O₂", "note": "In HSE06 the program warned that an end may lie above its minimum, which would make the barrier from it too low. In r²SCAN the end lies under 0.03 eV below the top, and so is hardly a minimum. In r²SCAN another route's end, with the products placed otherwise, lies 0.98 eV under this one's, so the barrier from there is that much higher.", "HSE06": 0.08, "HISS": 0.13, "r²SCAN": 0.03}, {"member": "100%: a vacancy of O, with amorphous ZrO₂", "note": "In HSE06 and r²SCAN an atom over 5 Å away moves by over 0.4 Å between the ends, so the energies may include a change in the stack itself. The two paths differ in whether Zr10–O220 changes, so some of the functionals' spread may come from that.", "HSE06": 0.17, "HISS": 0.18, "r²SCAN": 0.12}], "agreement": {"margin": 0.05, "all methods": {"on_each_member's_sign": {"agree": 1, "disagree": 0, "too_close_to_tell": 2}, "on_each_pair's_order": {"agree": 0, "disagree": 0, "too_close_to_tell": 3}}, "HISS against HSE06": {"on_each_member's_sign": {"agree": 3, "disagree": 0}, "on_each_pair's_order": {"agree": 0, "disagree": 0, "too_close_to_tell": 3}, "mean_difference": 0.0433, "mean_absolute_difference_as_percent_of_the_mean_size": 39.4, "mean_absolute_difference_in_changes_between_members_as_percent_of_their_mean_size": 66.7}, "r²SCAN against HSE06": {"on_each_member's_sign": {"agree": 1, "disagree": 0, "too_close_to_tell": 2}, "on_each_pair's_order": {"agree": 2, "disagree": 0, "too_close_to_tell": 1}, "mean_difference": -0.0467, "mean_absolute_difference_as_percent_of_the_mean_size": 42.4, "mean_absolute_difference_in_changes_between_members_as_percent_of_their_mean_size": 11.1}}}, {"quantity": "the reaction energy, in eV", "methods_and_checks": ["Plane-wave PAW DFT, with waves that fade out about a cutoff of 510 eV and end at 561, the one k-point (¼, ¼, ¼) and 0.01 eV of Gaussian smearing. A learned potential proposed each route, and r²SCAN and HSE06 each relaxed its ends and its elastic band, unless a member's note says otherwise. The other hybrids are single points on HSE06's path, and the other functionals on r²SCAN's. Each member has its own lowest route, so the partner atoms can differ, as well as what the series changes. A route has a start and an end. Each is this route's own local minimum, with the reactants or the products side by side, and their lowest form can lie well under it. Against 10 measured activation energies of H₂'s reaction with dangling bonds and of the H's loss, with zero-point terms, HSE06 was 0.35 eV off on average (16% of their size). That missed our marks, but beat predicting no change between like cases. The others' mean misses were: HISS 0.36 eV (17%), r²SCAN 0.39 eV (18%). At the Si and Ge of a channel, its barriers counted from H₂ in the gas were on average 0.33 eV too low (21%), and its energies to free an H atom 0.48 eV too high (18%). Some of the measured barriers count from H₂ dissolved in the oxide, which could move that first error by 0.1 eV (6%) either way. Those are all in Si, SiGe, SiC or SiO₂, and no other material's, passivant's or step's energy was checked."], "members": [{"member": "0%: a vacancy of O, with amorphous HfO₂", "note": "In r²SCAN another route's end, with the products placed otherwise, lies 1.03 eV under this one's, so the barrier from there is that much higher.", "HSE06": 1.99, "HISS": 2.18, "r²SCAN": 2.13}, {"member": "50%: a vacancy of O, with amorphous Hf₀.₅Zr₀.₅O₂", "note": "In HSE06 the program warned that an end may lie above its minimum, which would make the barrier from it too low. In r²SCAN the end lies under 0.03 eV below the top, and so is hardly a minimum. In r²SCAN another route's end, with the products placed otherwise, lies 0.98 eV under this one's, so the barrier from there is that much higher.", "HSE06": 2.01, "HISS": 2.2, "r²SCAN": 2.14}, {"member": "100%: a vacancy of O, with amorphous ZrO₂", "note": "In HSE06 and r²SCAN an atom over 5 Å away moves by over 0.4 Å between the ends, so the energies may include a change in the stack itself. The two paths differ in whether Zr10–O220 changes, so some of the functionals' spread may come from that.", "HSE06": 1.84, "HISS": 2.07, "r²SCAN": 1.98}], "agreement": {"margin": 0.05, "all methods": {"on_each_member's_sign": {"agree": 3, "disagree": 0}, "on_each_pair's_order": {"agree": 2, "disagree": 0, "too_close_to_tell": 1}}, "HISS against HSE06": {"on_each_member's_sign": {"agree": 3, "disagree": 0}, "on_each_pair's_order": {"agree": 2, "disagree": 0, "too_close_to_tell": 1}, "mean_difference": 0.203, "mean_absolute_difference_as_percent_of_the_mean_size": 10.4, "mean_absolute_difference_in_changes_between_members_as_percent_of_their_mean_size": 23.5}, "r²SCAN against HSE06": {"on_each_member's_sign": {"agree": 3, "disagree": 0}, "on_each_pair's_order": {"agree": 2, "disagree": 0, "too_close_to_tell": 1}, "mean_difference": 0.137, "mean_absolute_difference_as_percent_of_the_mean_size": 7.0, "mean_absolute_difference_in_changes_between_members_as_percent_of_their_mean_size": 5.9}}}]}